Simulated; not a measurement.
{"formula": "LaNiRhZn", "space_group": "R3m", "property": "relaxed structure and formation energy", "method": {"name": "r²SCAN", "program": "dft", "known_error": "On alloys and other crystals with few anions or none in our tests, it missed measured formation enthalpies by 0.05 eV per atom and volumes by 1.5% on average. Its competing phases and elements may have used any of our builds. Put on one zero, their energies agreed within 0.13 meV per atom in nine of ten, but about one magnetic run in fifty ended in another state."}, "notes": ["A learned potential took the relaxation's first steps, and DFT finished it. No distortion of lower symmetry was looked for, except any that an order of spins or orbitals brings, so the crystal may be unstable against one.", "The hull is built from a list of measured and predicted phases of these elements, in the same method. Most of those were relaxed by a learned potential and then loosely by DFT, which in a few left the potential's cell as it was.", "In our tests the cohesive energies of 22 transition metals missed by 0.4 eV per atom on average, and a compound carries its elements' errors in proportion.", "The states at the Fermi level are averaged over about 0.1 eV.", "Our list of phases has no other structure of this formula, so none was compared."], "values": {"formation_energy_eV_per_atom": -0.485, "energy_above_hull_meV_per_atom": 76, "cohesive_energy_eV_per_atom": 4.36, "band_gap_eV": 0.0, "states_at_fermi_level_per_eV_per_atom": 0.62, "unenhanced_sommerfeld_coefficient_mJ_per_K2_per_mol_of_atoms": 1.46, "density_g_per_cm3": 7.91, "volume_Å3_per_atom": 19.19, "magnetic_order": "none", "dimensions_of_bonding": 3, "is_polar": true, "nearest_neighbours_Å": {"Ni–Zn": 2.51, "Rh–Zn": 2.53, "La–Ni": 2.71}, "neighbours": {"La": "4 Ni (1 at 2.71 and 3 at 3.23 Å), 4 Rh (1 at 2.82 and 3 at 3.16 Å) and 6 Zn (3 at 3.44 and 3 at 3.45 Å)", "Ni": "3 Zn at 2.51 Å, 3 Rh at 2.60 Å and 4 La (1 at 2.71 and 3 at 3.23 Å)", "Rh": "3 Zn at 2.53 Å, 3 Ni at 2.60 Å and 4 La (1 at 2.82 and 3 at 3.16 Å)", "Zn": "3 Ni at 2.51 Å, 3 Rh at 2.53 Å and 6 La (3 at 3.44 and 3 at 3.45 Å) [distorted icosahedron]"}, "lowest_mixture_of_other_formulas": [{"formula": "LaNi4Zn", "space_group": "Cmmm", "share_of_atoms": 0.375, "formation_energy_eV_per_atom": -0.304, "structure_is_by_analogy": true}, {"formula": "LaRh2Zn3", "space_group": "P6/mmm", "share_of_atoms": 0.375, "formation_energy_eV_per_atom": -0.65, "structure_is_from": "our own calculations"}, {"formula": "LaRh", "space_group": "P6_3/mmc", "share_of_atoms": 0.25, "formation_energy_eV_per_atom": -0.812, "structure_is_from": "Alexandria"}], "energy_above_that_mixture_meV_per_atom": 76}, "structure": {"cell": {"a": 4.313, "c": 14.298}, "sites": [["La", "3a", 0, 0, 0], ["Ni", "3a", 0, 0, 0.1894], ["Rh", "3a", 0, 0, 0.803], ["Zn", "3a", 0, 0, 0.4995]], "relaxed_in": "r²SCAN", "before_relaxation": {"source": "a calculated one from the Alexandria database", "space_group": "R3m", "cell": {"a": 4.344, "c": 14.325}, "sites": [["La", "3a", 0, 0, 0], ["Ni", "3a", 0, 0, 0.1927], ["Rh", "3a", 0, 0, 0.7991], ["Zn", "3a", 0, 0, 0.5012]]}}, "notes_on_the_results": {"notes": ["The formation energy is relative to double hcp La, ferromagnetic fcc Ni, fcc Rh and hcp Zn.", "No lower state came from starting with parallel or opposed spins."]}, "run_times": {"relaxation_and_ground_state": ["The learned potential PET-OMat, first guess at the structure, which DFT may not use (4 atoms): 9 s on 4 vCPUs (Intel Xeon).", "r²SCAN single point, 8 runs: from 6 s (4 atoms, 448 k-points, spin-polarised, light settings) to 30 s (8 atoms, 224 k-points, spin-polarised, light settings) on 4 vCPUs (AMD EPYC), summing to 97 s.", "r²SCAN single point (8 atoms, 256 k-points, spin-polarised, light settings): 17 s on 16 vCPUs (AMD EPYC).", "r²SCAN relaxation (4 atoms, 675 k-points, 7 steps): 18 s on 4 vCPUs (AMD EPYC).", "r²SCAN relaxation (4 atoms, 3,125 k-points, 6 steps): 25 s on 16 vCPUs (AMD EPYC).", "r²SCAN single point with band energies (4 atoms, 675 k-points, bands at 292 k-points): 16 s on 4 vCPUs (AMD EPYC).", "Together these used 21 vCPU-minutes."]}}